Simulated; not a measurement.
{"formula": "SrHBr3", "space_group": "Pna2_1", "property": "spin–orbit splittings at the band edges", "method": {"name": "r²SCAN with spin–orbit coupling", "program": "dft", "known_error": "In our tests on 11 semiconductors with no atom heavier than tellurium, r²SCAN's split-off energies were typically 5% under the measured ones (in Carrier and Wei, arXiv:cond-mat/0403409), while its gaps are usually too narrow, and its spin splittings have had only one test against measurement (Sakano et al., arXiv:1205.3005)."}, "notes": ["The bands, and so the gap, were made self-consistent with spin–orbit coupling, with no atom moved.", "The remaining notes are on the crystal's structure and ground state.", "The gap of a halide in r²SCAN+rVV10 is typically 25 to 35% too narrow, by our tests."], "structure": {"cell": {"a": 8.572, "b": 8.127, "c": 7.917}, "sites": [["Sr", "4a", 0.1377, 0.1295, 0], ["H", "4a", 0.0622, 0.6288, 0.0893], ["Br", "4a", 0.0004, 0.4955, 0.4665], ["Br", "4a", 0.1487, 0.8164, 0.2365], ["Br", "4a", 0.153, 0.8563, 0.7243]], "relaxed_in": "r²SCAN+rVV10", "starting_structure": "a calculated one from the Alexandria database"}, "values": {"r²SCAN_gap_without_the_coupling_eV": 5.03, "r²SCAN_gap_with_the_coupling_eV": 4.98, "valence_top_at": "Γ", "conduction_bottom_at": "Γ", "valence_spin_splitting_meV": 7, "valence_spin_splitting_coefficient_α_eV_Å": 0.11, "conduction_spin_splitting_meV": 0, "conduction_spin_splitting_coefficient_α_eV_Å": "under 0.05"}, "ground_state": {"method": "r²SCAN+rVV10", "program": "dft", "energy_above_hull_meV_per_atom": 28, "magnetic_order": "none"}, "notes_on_the_results": {"notes": ["Without the coupling, neither edge is a threefold level that lies clear of the other bands, so no split-off energy is given.", "Spins at the valence edge: the band's two branches lie 7.4 meV apart. The edge lies 0.032 Å⁻¹ from Γ, where time reversal makes them meet, and under 1 meV higher than the band there. Near Γ they part by 2αk, with a linear coefficient α of 0.11 eV Å along [0 1 0], 0.06 along [1 0 0], and next to nothing at right angles to both. The spins turn the opposite way to k as k goes round the point, in Dresselhaus's pattern. Their component along any one axis makes up at most 84% of their squared length, with each direction of k weighted by its splitting squared. But the spin–orbit field that splits the branches keeps less to one axis than the spins do, since they follow it more fully along some axes than along others. The field's share, which is the largest α² over the sum of α² along α's three principal axes, is 78%, and counts as the overall share. Rashba's pattern makes up 13% of the spins' squared length, with the same weights.", "Spins at the conduction edge: the band's two branches lie within 1 meV of each other. Near Γ they have no splitting that is linear in k, or one with a coefficient under 0.05 eV Å. The fit gives about 0.033, which is too small to be resolved here."]}, "run_times": {"this_property": ["r²SCAN single point (20 atoms, 3×3×3 k-mesh): 22 s on 4 vCPUs (Intel Xeon).", "r²SCAN single point (20 atoms, 96 k-points): 9 s on 16 vCPUs (Intel Xeon).", "r²SCAN single point with band energies (20 atoms, 3×3×3 k-mesh, bands at 42 k-points): 27 s on 16 vCPUs (AMD EPYC).", "r²SCAN single point with band energies (20 atoms, 3×3×3 k-mesh, bands at 4 k-points): 31 s on 4 vCPUs (Intel Xeon).", "r²SCAN+SOC single point with band energies (20 atoms, 3×3×3 k-mesh, with a search for the band edges over many further k-points): 5.6 min on 16 vCPUs (Intel Xeon).", "Together these used 1.7 vCPU-hours."]}}